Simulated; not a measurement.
{"formula": "YCrBr6", "space_group": "C2", "property": "magnetocrystalline anisotropy and orbital moments", "method": {"name": "r²SCAN with spin–orbit coupling, in the projected form, by second variation", "program": "dft", "known_error": "On insulators with first-row d³ or high-spin d⁵ ions in our tests, it missed the measured anisotropy by up to 0.35 meV per magnetic atom. On eight of those in the DFT code, second variation missed by up to 0.13 meV, which was half of that crystal's measured value, and gave the wrong sign for one with a tiny anisotropy. r²SCAN has no unique form for spins that can tilt. On 60 random magnets with small cells, in the DFT code but with older PAW data and coarser k-meshes, the spin–orbit part in its multicollinear form, which we trust less, differed from the projected form's by a median of 21%, and had the other sign for 6. In the projected form, second variation came within 10% of self-consistent runs for 56 of the 58 of those that had both."}, "notes": ["These values belong to the calculated collinear order, which may well not be the real one, and another order would have others.", "The anisotropy is for 0 K, and includes the dipolar energy. We haven't tested the orbital moments against measurements.", "An element's sites are numbered as they come in the structure.", "The remaining notes are on the crystal's structure and ground state.", "In our tests on five chlorides and bromides, the gap in r²SCAN with a U was up to 1.5 eV too narrow.", "r²SCAN+U+rVV10 can choose the wrong magnetic order, or give one to a crystal that really has none."], "caution": "Some of these results are doubtful; see the notes after them.", "values": {"anisotropy_constant_MJ_per_m3": 0.0081, "anisotropy_energy_meV_per_magnetic_atom": 0.012, "easy_axis": "b", "hard_axis": "[−0.77 0 1]", "direction_is_clear_of_the_known_error": false, "spin_magnetisation_T": 0.14, "orbital_moments_μB": {"spins along b": {"Cr": 0.017, "Br1": 0.004}, "spins along [1 0 0.90]": {"Cr": 0.015, "Br1": 0.004}}}, "structure": {"cell": {"a": 6.716, "b": 11.621, "c": 6.613, "beta": 109.57}, "sites": [["Y", "2a", 0, 0, 0], ["Cr", "2a", 0, 0.3326, 0], ["Br", "4c", 0.2266, 0.3319, 0.763], ["Br", "4c", 0.2297, 0.1809, 0.2448], ["Br", "4c", 0.2309, 0.4848, 0.2418]], "relaxed_in": "r²SCAN+U+rVV10 (U = 1 eV on Cr)", "starting_structure": "a calculated one from the Open Quantum Materials Database"}, "ground_state": {"method": "r²SCAN+U+rVV10", "program": "dft", "energy_above_hull_meV_per_atom": 22, "magnetic_order": "ferromagnetic", "kind_of_order_is_decided_in_this_method": false}, "notes_on_the_results": {"notes": ["Spin–orbit coupling is added to the collinear state by second variation. In r²SCAN the spin moments within atomic spheres are Cr 2.85 μB. This calculation leaves out the U, so its moments and gap differ from the ground state's. Without spin–orbit coupling, and on a rough k-mesh, the gap is about 2.2 eV.", "The easiest direction comes out as b. Spins along [1 0 0.90] cost 0.0124 meV per magnetic atom more, and along [−0.77 0 1], the hardest, 0.0259. The barrier between the first two is K = 0.0081 MJ/m³. K is less than semilocal functionals usually miss by in an insulator, so which direction is easier isn't settled.", "In meV per magnetic atom, the energy along [1 0 0.90] less that along b is made of +0.0118 from spin–orbit coupling in second variation and +0.0006 from the dipolar fields between the atoms (without a sample's shape). Half the change in each element's spin–orbit energy is Y +0.0000, Cr −0.0060, Br +0.0170. That splits what two elements cause together equally between them, and would add up to the first part if second order were exact.", "Orbital moments are means over a site's atoms, projected on orthogonalised (Löwdin) atomic orbitals, in second variation, and positive where parallel to the atom's spin.", "The anisotropy field 2|K|/M would be 0.142 T and the hardness 0.70, but no field, magnetic hardness or energy product is given as a value, since K's sign isn't settled.", "The dipolar part is summed over the spin density of the run without spin–orbit coupling. It leaves out each atom's field on itself, taking an atom to be all the points that lie nearest to it. With touching spheres as the atoms, it would be +0.0008 meV per magnetic atom, in place of +0.0006.", "In its projected form, r²SCAN sees the spin density only along the direction that is being tested, so a tilt of the spins away from that direction has no exchange field.", "The finest k-mesh has 288 points, with a smearing of 0.05 eV. The directions are compared by their free energies at that smearing. The PAW data and the cutoff, of 528 eV, are the defaults of the DFT code.", "The remaining notes are on the crystal's structure and ground state.", "The magnetic order is undecided, since the lowest states are too close to rank with confidence.", "The gap depends on the order: in r²SCAN+U+rVV10 and on the same k-points, another state, with opposed spins and no net moment, has a gap that is 0.20 eV wider."]}, "run_times": {"this_property": ["r²SCAN single point (8 atoms, 36 k-points, spin-polarised): 16 s on 4 vCPUs (Intel Xeon).", "NumPy and SciPy, dipolar sum over the spin density: 6 s on 4 vCPUs (Intel Xeon).", "r²SCAN single point with force-theorem magnetic anisotropy, continued from the converged state, 2 runs (8 atoms, 36 k-points, spin-polarised): 34 s and 96 s (288-point k-mesh for the non-self-consistent bands) on 4 vCPUs (Intel Xeon).", "Together these used 10 vCPU-minutes."]}}